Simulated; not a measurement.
{"material": "Ga(010) on Si₃N₄(10−10) (α-silicon nitride structure)", "family": "metal films on covalent crystals", "design": {"metal": "Ga(010)", "substrate": "alpha-Si3N4(10-10)"}, "interface": "Ga(010) on Si₃N₄(10−10) (α-silicon nitride structure)", "metal_structure": "α-gallium", "model": "A clean film on a clean face, at 0 K. It is strained to a common cell with at least six of its atoms to a layer, and never to a smaller one or a multiple of that, even where the two lattices match, so it usually meets the face at many different sites. The work of adhesion is the work to part them, or twice the metal's surface energy if that is less. The contact angle follows from it by the Young–Dupré equation.", "method": "r²SCAN+rVV10 with PAW, in the DFT code. The learned potential PET-MAD searched for the face's reconstruction and the film's placing, and DFT relaxed the lowest that it found, with the ceramic's lower half held and the film's outer layers rigid. There is no dipole correction. The search had left different reconstructions on the slab's top and its underside, and the film was laid on each. The first is the top's, and the second is the underside's, copied to the top. The work is counted from the more stable interface, which is the first, to the lower of the two bare slabs and of the two free films. The structures, the distances and the work before the sides relax are that interface's. The ceramic's surface energy is that of a slab with the lower of those two reconstructions on both sides, by r²SCAN+rVV10, with its own PAW datasets and a smooth cutoff centred on 510 eV. The metal's surface energy is for the film's own strain, by r²SCAN+rVV10, with its own PAW datasets and a smooth cutoff centred on 360 eV. The crystal was strained in the plane as the film is, and its planes' spacing was relaxed. A slab of eight such planes, with one cell in the plane and so no room to reconstruct, was relaxed along its normal, and counted from that crystal. Left free, its planes had moved sideways by under 0.5 Å. With no strain that method gives 1.34 J/m², against 1.32 at 450 eV in the DFT code. Each material's crystal and the ceramic's surface energy were calculated once beforehand, and aren't among this design's timed runs. The crystals are from the DFT code.", "check_against_measurements": {"summary": "This method failed its check. The work of adhesion was compared with published wetting, mostly read at second hand. Nearly all is of liquid drops, whose works were divided by 0.78, the median ratio of the liquids' measured tensions to the calculated surface energies. On 27 pairs, changes were 0.65 J/m² off, where 0.45 was allowed and predicting none gives 0.61, and the values were 0.7 J/m² too high on average, perhaps because the measured faces were oxidised. Changes of metal on one crystal were 0.44 off, against 0.70, and changes of crystal 0.92, against 0.36. The angle was not scored, and the height and the barrier are unchecked. Only six of the listed crystals were compared, and no film of Sb, Bi or a compound.", "properties": {}}, "caution": "Some of these results are doubtful; see the notes after them.", "work_of_adhesion_J_per_m2": null, "work_to_part_J_per_m2": 1.75, "work_to_part_before_sides_relax_J_per_m2": 3.4, "work_to_part_by_PET_MAD_J_per_m2": null, "given_back_as_sides_relax_J_per_m2": null, "contact_angle_degrees": null, "metal_surface_energy_J_per_m2": 1.16, "ceramic_surface_energy_mean_of_both_faces_J_per_m2": 2.9, "first_layer_above_highest_ceramic_atom_angstrom": 2.1, "first_layer_to_nearest_ceramic_atom": {"Ga–Si": {"least_angstrom": 2.41, "mean_angstrom": 3.14, "film_atoms": 12, "film_atoms_near_the_least": 5, "near_means_within_angstrom": 0.35}, "Ga–N": {"least_angstrom": 1.88, "mean_angstrom": 3.15, "film_atoms": 12, "film_atoms_near_the_least": 3, "near_means_within_angstrom": 0.35}}, "in_the_top_angstrom_of_a_cell_of_the_bare_face": "5 N and 3 Si, for the reconstruction under the film", "area_angstrom2": 130.4, "film_principal_strains": [0.0679, 0.016], "angle_as_laid_between_film_shortest_in_plane_bond_and_face_shortest_repeat_degrees": 0.3, "k_mesh": [3, 2, 1], "electron_barrier_with_HSE06_edges_eV": 3.62, "ceramic_HSE06_gap_on_its_mesh_eV": 6.14, "barrier_range_over_the_middle_atoms_eV": 0.83, "barrier_definition": "The bulk's HSE06 conduction edge, lined up on the electrostatic potential at the slab's middle atoms, less the slab's r²SCAN+rVV10 Fermi level. The range is the span of those atoms' line-ups. That span is between single sites of a thin, relaxed slab, and isn't the mean's error. In 173 test designs the innermost atoms alone moved the mean by at most about 0.25 eV.", "crystals": ["Si₃N₄ is indexed in P31c, with a = 7.742 Å, c = 5.614 Å, as DFT relaxed it. It started from the Materials Project's entry mp-2245, which PET-MAD relaxed first.", "Ga is indexed in Cmce, with a = 4.461 Å, b = 7.564 Å, c = 4.491 Å, as DFT relaxed it."], "structure_relaxed_by_PET_MAD": {"cell_angstrom": [[-7.742, 5.614, 0.0], [-7.742, -11.228, 0.0], [0.0, 0.0, 34.498]], "elements": ["Si", "Si", "Si", "Si", "Si", "Si", "N", "N", "N", "N", "N", "N", "N", "N", "N", "N", "N", "N", "N", "N", "N", "Si", "Si", "Si", "Si", "Si", "Si", "Si", "Si", "Si", "Si", "Si", "Si", "N", "N", "N", "N", "N", "N", "N", "N", "N", "N", "N", "N", "N", "N", "N", "N", "N", "N", "Si", "Si", "Si", "Si", "Si", "Si", "Si", "Si", "Si", "Si", "Si", "Si", "N", "N", "N", "N", "N", "N", "N", "N", "N", "N", "N", "N", "N", "N", "N", "Si", "Si", "Si", "Si", "Si", "Si", "Si", "Si", "Si", "Si", "Si", "Si", "N", "N", "N", "N", "N", "N", "N", "N", "N", "N", "N", "N", "N", "N", "N", "Si", "Si", "Si", "Si", "Si", "Si", "Si", "Si", "Si", "Si", "Si", "Si", "N", "N", "N", "N", "N", "N", "N", "N", "N", "N", "N", "N", "N", "N", "N", "N", "N", "N", "Si", "Si", "Si", "Si", "Si", "Si", "Si", "Si", "Si", "Si", "Si", "Si", "N", "N", "N", "N", "N", "N", "N", "N", "N", "N", "N", "N", "N", "N", "N", "Si", "Si", "Si", "Si", "Si", "Si", "Ga", "Ga", "Ga", "Ga", "Ga", "Ga", "Ga", "Ga", "Ga", "Ga", "Ga", "Ga", "Ga", "Ga", "Ga", "Ga", "Ga", "Ga", "Ga", "Ga", "Ga", "Ga", "Ga", "Ga", "Ga", "Ga", "Ga", "Ga", "Ga", "Ga", "Ga", "Ga", "Ga", "Ga", "Ga", "Ga", "Ga", "Ga", "Ga", "Ga", "Ga", "Ga", "Ga", "Ga", "Ga", "Ga", "Ga", "Ga", "Ga", "Ga", "Ga", "Ga", "Ga", "Ga", "Ga", "Ga", "Ga", "Ga", "Ga", "Ga", "Ga", "Ga", "Ga", "Ga", "Ga", "Ga", "Ga", "Ga", "Ga", "Ga", "Ga", "Ga"], "positions_angstrom": [[-10.139, -2.974, 6.534], [-10.139, -8.589, 6.534], [-2.397, -2.974, 6.534], [-12.058, -1.124, 6.71], [-12.058, -6.738, 6.71], [-4.316, -1.124, 6.71], [-6.486, -8.555, 5.5], [-6.486, 2.674, 5.5], [-6.486, -2.94, 5.5], [-5.366, -5.536, 5.989], [-13.108, -5.536, 5.989], [-5.366, 0.078, 5.989], [-11.666, -2.646, 5.928], [-11.666, -8.261, 5.928], [-3.924, -2.646, 5.928], [-9.051, -4.205, 6.053], [-9.051, -9.82, 6.053], [-9.051, 1.409, 6.053], [-9.053, -1.675, 6.152], [-9.053, -7.289, 6.152], [-1.311, -1.674, 6.152], [-7.848, -2.92, 6.346], [-7.848, -8.535, 6.346], [-7.848, 2.694, 6.346], [-9.157, -0.114, 6.854], [-9.157, -5.728, 6.854], [-1.415, -0.114, 6.854], [-6.213, -5.592, 7.577], [-13.955, -5.592, 7.577], [-6.213, 0.022, 7.577], [-5.227, -3.794, 6.013], [-12.969, -3.794, 6.013], [-5.227, 1.82, 6.013], [-10.782, -0.17, 7.486], [-10.782, -5.784, 7.486], [-3.04, -0.17, 7.486], [-5.354, -6.969, 8.086], [-13.096, -6.969, 8.086], [-5.354, -1.355, 8.086], [-7.843, -0.031, 8.052], [-7.843, -5.645, 8.052], [-0.1, -0.031, 8.052], [-7.652, -2.879, 8.14], [-7.652, -8.493, 8.14], [-7.652, 2.735, 8.14], [-13.016, -4.124, 8.033], [-5.274, 1.491, 8.033], [-5.274, -4.123, 8.033], [-10.386, -3.182, 8.268], [-10.386, -8.797, 8.268], [-2.644, -3.182, 8.268], [-11.368, -4.554, 8.594], [-3.626, 1.061, 8.594], [-3.626, -4.553, 8.594], [-6.079, -8.352, 8.725], [-6.079, 2.876, 8.725], [-6.079, -2.738, 8.725], [-8.972, -2.937, 9.21], [-8.972, -8.552, 9.21], [-8.972, 2.677, 9.21], [-8.079, -0.091, 9.775], [-8.079, -5.706, 9.775], [-0.337, -0.091, 9.775], [-8.936, -4.313, 10.279], [-8.936, -9.927, 10.279], [-8.936, 1.302, 10.279], [-8.95, -1.525, 10.213], [-8.95, -7.139, 10.213], [-1.208, -1.525, 10.213], [-11.614, -4.813, 10.279], [-3.872, 0.802, 10.279], [-3.872, -4.813, 10.279], [-6.017, -8.585, 10.432], [-6.017, 2.644, 10.432], [-6.017, -2.971, 10.432], [-6.566, -5.803, 10.652], [-14.308, -5.803, 10.652], [-6.566, -0.189, 10.652], [-13.184, -4.514, 10.974], [-5.442, 1.1, 10.974], [-5.442, -4.514, 10.974], [-10.264, -4.514, 11.358], [-2.522, 1.1, 11.358], [-10.264, 1.1, 11.358], [-6.393, -7.321, 11.523], [-6.393, 3.907, 11.523], [-6.393, -1.707, 11.523], [-9.323, -1.736, 11.895], [-9.333, -7.343, 11.889], [-1.595, -1.729, 11.894], [-10.482, -3.002, 12.202], [-10.488, -8.605, 12.192], [-2.729, -3.003, 12.22], [-9.945, -0.207, 12.439], [-9.95, -5.815, 12.455], [-2.23, -0.212, 12.447], [-7.744, -2.047, 12.55], [-7.754, -7.64, 12.549], [-7.742, 3.642, 12.578], [-12.838, -4.317, 12.682], [-5.082, 1.31, 12.666], [-5.092, -4.29, 12.654], [-5.134, -7.112, 12.687], [-12.88, -7.11, 12.729], [-5.119, -1.496, 12.696], [-11.947, -2.871, 13.137], [-4.202, 2.729, 13.146], [-4.206, -2.878, 13.161], [-5.201, -5.676, 13.644], [-12.854, -5.692, 13.704], [-5.189, -0.079, 13.678], [-9.987, -0.08, 14.156], [-9.946, -5.681, 14.173], [-2.278, -0.098, 14.161], [-7.543, -7.293, 14.226], [-7.546, 3.869, 14.271], [-7.543, -1.723, 14.239], [-6.733, -5.771, 14.451], [-14.375, -5.808, 14.686], [-6.734, -0.181, 14.437], [-9.19, -1.507, 14.736], [-9.175, -7.11, 14.772], [-1.443, -1.494, 14.772], [-11.607, -0.041, 14.702], [-11.533, -5.682, 14.802], [-3.862, -0.062, 14.786], [-11.668, -2.848, 14.852], [-3.918, 2.745, 14.873], [-3.923, -2.849, 14.897], [-9.147, -4.28, 14.743], [-9.222, -9.87, 14.617], [-9.162, 1.324, 14.708], [-6.78, -8.577, 15.12], [-6.76, 2.622, 15.18], [-6.763, -2.964, 15.18], [-7.656, -10.045, 15.189], [-7.561, 1.066, 15.292], [-7.541, -4.51, 15.326], [-10.006, -2.89, 15.371], [-10.008, -8.503, 15.382], [-2.254, -2.913, 15.388], [-13.009, -2.844, 16.001], [-5.237, 2.71, 16.036], [-5.27, -2.831, 16.075], [-11.872, -0.048, 16.383], [-11.709, -5.678, 16.529], [-4.085, -0.062, 16.5], [-12.89, -4.413, 16.815], [-5.12, 1.253, 16.951], [-5.133, -4.359, 16.921], [-5.237, -6.944, 16.874], [-12.927, -6.973, 16.88], [-5.232, -1.309, 16.963], [-7.732, -5.043, 16.989], [-7.825, -10.712, 16.808], [-7.743, 0.512, 16.93], [-9.914, -3.114, 17.066], [-9.803, -8.746, 17.076], [-9.792, 2.469, 17.07], [-10.448, -0.263, 17.223], [-10.377, -5.811, 17.513], [-2.69, -0.21, 17.456], [-9.232, -4.542, 17.741], [-1.482, 0.972, 17.722], [-9.294, 0.899, 17.627], [-14.034, -5.696, 16.697], [-6.256, 0.062, 17.651], [-6.226, -5.571, 17.65], [-16.013, -4.457, 19.992], [-17.73, -1.814, 18.409], [-18.106, -7.506, 18.337], [-21.968, -5.564, 20.058], [-21.536, -11.688, 20.011], [-24.408, -9.539, 20.073], [-16.678, -6.554, 21.362], [-21.542, -1.695, 21.28], [-18.473, -8.228, 20.587], [-26.056, -7.442, 18.287], [-24.801, -13.377, 20.712], [-26.659, -9.597, 21.467], [-13.538, -4.874, 21.204], [-18.11, -4.332, 21.602], [-16.946, -10.619, 20.039], [-20.777, -7.392, 21.47], [-18.512, -12.769, 20.762], [-22.226, -9.658, 21.46], [-15.804, -8.971, 21.517], [-20.549, -4.075, 21.429], [-19.562, -10.428, 21.329], [-23.54, -7.279, 21.25], [-22.257, -13.726, 21.248], [-24.5, -11.281, 22.002], [-17.38, -6.122, 23.792], [-21.252, -3.315, 23.792], [-19.961, -9.865, 23.792], [-23.832, -7.058, 23.792], [-22.542, -13.608, 23.792], [-26.413, -10.801, 23.792], [-17.367, -3.325, 23.792], [-21.238, -0.518, 23.792], [-19.948, -7.068, 23.792], [-23.819, -4.261, 23.792], [-22.529, -10.811, 23.792], [-26.4, -8.004, 23.792], [-15.445, -7.526, 25.216], [-19.316, -4.719, 25.216], [-18.026, -11.269, 25.216], [-21.897, -8.462, 25.216], [-20.606, -15.012, 25.216], [-24.477, -12.205, 25.216], [-15.432, -4.728, 25.216], [-19.303, -1.921, 25.216], [-18.013, -8.471, 25.216], [-21.884, -5.664, 25.216], [-20.593, -12.214, 25.216], [-24.464, -9.407, 25.216], [-16.09, -4.251, 27.573], [-19.961, -1.444, 27.573], [-18.671, -7.994, 27.573], [-22.542, -5.187, 27.573], [-21.252, -11.737, 27.573], [-25.123, -8.93, 27.573], [-18.658, -5.196, 27.573], [-22.529, -2.389, 27.573], [-21.238, -8.939, 27.573], [-25.11, -6.132, 27.573], [-23.819, -12.682, 27.573], [-27.69, -9.875, 27.573], [-14.154, -5.655, 28.998], [-18.026, -2.848, 28.998], [-16.735, -9.398, 28.998], [-20.606, -6.59, 28.998], [-19.316, -13.14, 28.998], [-23.187, -10.333, 28.998], [-16.722, -6.6, 28.998], [-20.593, -3.793, 28.998], [-19.303, -10.343, 28.998], [-23.174, -7.536, 28.998], [-21.884, -14.086, 28.998], [-25.755, -11.278, 28.998]]}, "structure_relaxed_by_DFT": {"cell_angstrom": [[-7.742, 5.614, 0.0], [-7.742, -11.228, 0.0], [0.0, 0.0, 34.498]], "elements": ["Si", "Si", "Si", "Si", "Si", "Si", "N", "N", "N", "N", "N", "N", "N", "N", "N", "N", "N", "N", "N", "N", "N", "Si", "Si", "Si", "Si", "Si", "Si", "Si", "Si", "Si", "Si", "Si", "Si", "N", "N", "N", "N", "N", "N", "N", "N", "N", "N", "N", "N", "N", "N", "N", "N", "N", "N", "Si", "Si", "Si", "Si", "Si", "Si", "Si", "Si", "Si", "Si", "Si", "Si", "N", "N", "N", "N", "N", "N", "N", "N", "N", "N", "N", "N", "N", "N", "N", "Si", "Si", "Si", "Si", "Si", "Si", "Si", "Si", "Si", "Si", "Si", "Si", "N", "N", "N", "N", "N", "N", "N", "N", "N", "N", "N", "N", "N", "N", "N", "Si", "Si", "Si", "Si", "Si", "Si", "Si", "Si", "Si", "Si", "Si", "Si", "N", "N", "N", "N", "N", "N", "N", "N", "N", "N", "N", "N", "N", "N", "N", "N", "N", "N", "Si", "Si", "Si", "Si", "Si", "Si", "Si", "Si", "Si", "Si", "Si", "Si", "N", "N", "N", "N", "N", "N", "N", "N", "N", "N", "N", "N", "N", "N", "N", "Si", "Si", "Si", "Si", "Si", "Si", "Ga", "Ga", "Ga", "Ga", "Ga", "Ga", "Ga", "Ga", "Ga", "Ga", "Ga", "Ga", "Ga", "Ga", "Ga", "Ga", "Ga", "Ga", "Ga", "Ga", "Ga", "Ga", "Ga", "Ga", "Ga", "Ga", "Ga", "Ga", "Ga", "Ga", "Ga", "Ga", "Ga", "Ga", "Ga", "Ga", "Ga", "Ga", "Ga", "Ga", "Ga", "Ga", "Ga", "Ga", "Ga", "Ga", "Ga", "Ga", "Ga", "Ga", "Ga", "Ga", "Ga", "Ga", "Ga", "Ga", "Ga", "Ga", "Ga", "Ga", "Ga", "Ga", "Ga", "Ga", "Ga", "Ga", "Ga", "Ga", "Ga", "Ga", "Ga", "Ga"], "positions_angstrom": [[-10.139, -2.974, 6.534], [-10.139, -8.589, 6.534], [-2.397, -2.974, 6.534], [-12.058, -1.124, 6.71], [-12.058, -6.738, 6.71], [-4.316, -1.124, 6.71], [-6.486, -8.555, 5.5], [-6.486, 2.674, 5.5], [-6.486, -2.94, 5.5], [-5.366, -5.536, 5.989], [-13.108, -5.536, 5.989], [-5.366, 0.078, 5.989], [-11.666, -2.646, 5.928], [-11.666, -8.261, 5.928], [-3.924, -2.646, 5.928], [-9.051, -4.205, 6.053], [-9.051, -9.82, 6.053], [-9.051, 1.409, 6.053], [-9.053, -1.675, 6.152], [-9.053, -7.289, 6.152], [-1.311, -1.674, 6.152], [-7.848, -2.92, 6.346], [-7.848, -8.535, 6.346], [-7.848, 2.694, 6.346], [-9.157, -0.114, 6.854], [-9.157, -5.728, 6.854], [-1.415, -0.114, 6.854], [-6.213, -5.592, 7.577], [-13.955, -5.592, 7.577], [-6.213, 0.022, 7.577], [-5.227, -3.794, 6.013], [-12.969, -3.794, 6.013], [-5.227, 1.82, 6.013], [-10.782, -0.17, 7.486], [-10.782, -5.784, 7.486], [-3.04, -0.17, 7.486], [-5.354, -6.969, 8.086], [-13.096, -6.969, 8.086], [-5.354, -1.355, 8.086], [-7.843, -0.031, 8.052], [-7.843, -5.645, 8.052], [-0.1, -0.031, 8.052], [-7.652, -2.879, 8.14], [-7.652, -8.493, 8.14], [-7.652, 2.735, 8.14], [-13.016, -4.124, 8.033], [-5.274, 1.491, 8.033], [-5.274, -4.123, 8.033], [-10.386, -3.182, 8.268], [-10.386, -8.797, 8.268], [-2.644, -3.182, 8.268], [-11.368, -4.554, 8.594], [-3.626, 1.061, 8.594], [-3.626, -4.553, 8.594], [-6.079, -8.352, 8.725], [-6.079, 2.876, 8.725], [-6.079, -2.738, 8.725], [-8.972, -2.937, 9.21], [-8.972, -8.552, 9.21], [-8.972, 2.677, 9.21], [-8.079, -0.091, 9.775], [-8.079, -5.706, 9.775], [-0.337, -0.091, 9.775], [-8.936, -4.313, 10.279], [-8.936, -9.927, 10.279], [-8.936, 1.302, 10.279], [-8.95, -1.525, 10.213], [-8.95, -7.139, 10.213], [-1.208, -1.525, 10.213], [-11.614, -4.813, 10.279], [-3.872, 0.802, 10.279], [-3.872, -4.813, 10.279], [-6.017, -8.585, 10.432], [-6.017, 2.644, 10.432], [-6.017, -2.971, 10.432], [-6.566, -5.803, 10.652], [-14.308, -5.803, 10.652], [-6.566, -0.189, 10.652], [-13.184, -4.514, 10.974], [-5.442, 1.1, 10.974], [-5.442, -4.514, 10.974], [-10.264, -4.514, 11.358], [-2.522, 1.1, 11.358], [-10.264, 1.1, 11.358], [-6.393, -7.321, 11.523], [-6.393, 3.907, 11.523], [-6.393, -1.707, 11.523], [-9.323, -1.734, 11.899], [-9.333, -7.342, 11.895], [-1.596, -1.728, 11.898], [-10.483, -3.002, 12.196], [-10.484, -8.608, 12.191], [-2.729, -3.004, 12.213], [-9.948, -0.207, 12.437], [-9.956, -5.815, 12.454], [-2.234, -0.212, 12.444], [-7.744, -2.038, 12.546], [-7.753, -7.633, 12.546], [-7.742, 3.653, 12.574], [-12.84, -4.318, 12.676], [-5.084, 1.308, 12.66], [-5.095, -4.29, 12.648], [-5.132, -7.111, 12.68], [-12.872, -7.111, 12.714], [-5.117, -1.497, 12.689], [-11.948, -2.872, 13.135], [-4.201, 2.726, 13.144], [-4.206, -2.879, 13.158], [-5.203, -5.676, 13.641], [-12.854, -5.698, 13.698], [-5.19, -0.081, 13.675], [-9.981, -0.081, 14.16], [-9.946, -5.682, 14.179], [-2.273, -0.1, 14.165], [-7.54, -7.296, 14.228], [-7.544, 3.868, 14.272], [-7.54, -1.725, 14.24], [-6.732, -5.773, 14.448], [-14.378, -5.815, 14.662], [-6.733, -0.183, 14.434], [-9.189, -1.513, 14.727], [-9.175, -7.114, 14.762], [-1.441, -1.501, 14.762], [-11.605, -0.036, 14.686], [-11.538, -5.685, 14.794], [-3.861, -0.059, 14.773], [-11.664, -2.849, 14.846], [-3.916, 2.743, 14.868], [-3.919, -2.849, 14.888], [-9.144, -4.284, 14.741], [-9.212, -9.874, 14.613], [-9.154, 1.324, 14.699], [-6.772, -8.58, 15.114], [-6.752, 2.621, 15.172], [-6.757, -2.967, 15.172], [-7.648, -10.052, 15.183], [-7.558, 1.066, 15.292], [-7.539, -4.511, 15.33], [-10.0, -2.896, 15.373], [-10.001, -8.506, 15.379], [-2.248, -2.92, 15.388], [-13.002, -2.839, 16.002], [-5.232, 2.706, 16.04], [-5.263, -2.832, 16.073], [-11.863, -0.048, 16.368], [-11.697, -5.672, 16.532], [-4.079, -0.066, 16.49], [-12.88, -4.41, 16.813], [-5.117, 1.244, 16.943], [-5.133, -4.367, 16.904], [-5.242, -6.936, 16.861], [-12.926, -6.97, 16.879], [-5.233, -1.309, 16.949], [-7.726, -5.026, 16.993], [-7.816, -10.717, 16.804], [-7.735, 0.528, 16.928], [-9.914, -3.119, 17.068], [-9.79, -8.751, 17.068], [-9.794, 2.467, 17.071], [-10.437, -0.263, 17.194], [-10.362, -5.818, 17.509], [-2.684, -0.219, 17.439], [-9.228, -4.54, 17.772], [-1.481, 0.966, 17.738], [-9.29, 0.9, 17.651], [-14.025, -5.691, 16.723], [-6.256, 0.056, 17.66], [-6.223, -5.564, 17.66], [-16.066, -4.487, 20.009], [-17.723, -1.822, 18.412], [-18.128, -7.51, 18.337], [-22.015, -5.634, 20.055], [-21.506, -11.716, 20.012], [-24.426, -9.573, 20.108], [-16.59, -6.588, 21.368], [-21.522, -1.675, 21.159], [-18.404, -8.242, 20.619], [-26.07, -7.432, 18.268], [-24.89, -13.454, 20.748], [-26.664, -9.566, 21.447], [-13.545, -4.854, 21.25], [-18.179, -4.428, 21.638], [-16.955, -10.65, 20.038], [-20.775, -7.487, 21.421], [-18.587, -12.765, 20.689], [-22.214, -9.707, 21.446], [-15.702, -9.04, 21.448], [-20.607, -4.076, 21.362], [-19.518, -10.429, 21.317], [-23.599, -7.316, 21.235], [-22.3, -13.749, 21.2], [-24.529, -11.345, 22.011], [-17.392, -6.1, 23.751], [-21.263, -3.293, 23.751], [-19.973, -9.843, 23.751], [-23.844, -7.036, 23.751], [-22.553, -13.586, 23.751], [-26.424, -10.778, 23.751], [-17.379, -3.302, 23.751], [-21.25, -0.495, 23.751], [-19.96, -7.045, 23.751], [-23.831, -4.238, 23.751], [-22.54, -10.788, 23.751], [-26.412, -7.981, 23.751], [-15.456, -7.503, 25.176], [-19.328, -4.696, 25.176], [-18.037, -11.246, 25.176], [-21.908, -8.439, 25.176], [-20.618, -14.989, 25.176], [-24.489, -12.182, 25.176], [-15.443, -4.706, 25.176], [-19.314, -1.899, 25.176], [-18.024, -8.449, 25.176], [-21.895, -5.642, 25.176], [-20.605, -12.191, 25.176], [-24.476, -9.384, 25.176], [-16.102, -4.228, 27.532], [-19.973, -1.421, 27.532], [-18.682, -7.971, 27.532], [-22.554, -5.164, 27.532], [-21.263, -11.714, 27.532], [-25.134, -8.907, 27.532], [-18.669, -5.174, 27.532], [-22.54, -2.366, 27.532], [-21.25, -8.916, 27.532], [-25.121, -6.109, 27.532], [-23.831, -12.659, 27.532], [-27.702, -9.852, 27.532], [-14.166, -5.632, 28.957], [-18.037, -2.825, 28.957], [-16.747, -9.375, 28.957], [-20.618, -6.568, 28.957], [-19.328, -13.118, 28.957], [-23.199, -10.311, 28.957], [-16.734, -6.577, 28.957], [-20.605, -3.77, 28.957], [-19.314, -10.32, 28.957], [-23.186, -7.513, 28.957], [-21.895, -14.063, 28.957], [-25.766, -11.256, 28.957]]}, "notes_on_the_results": {"warnings": ["The first layer's atoms have moved sideways against one another by 1.3 Å in rms, so that layer has turned or rearranged under the rest of the film, and the results are for that structure.", "The first layer has been pulled out of shape. For 2 of its 12 Ga, the nearest atom of the film's other layers is 3.76 to 4.09 Å away, against 2.78 Å as it was laid. Parting the film just behind that layer wasn't calculated.", "The ceramic's top, from which the height is taken, is at its highest Si, and 0.21 Å above the bare face's. Of the atoms in its outer 1 Å, 5 of 9 Si have risen by 0.33 to 0.97 Å, 3 of 15 N have risen by 0.11 to 0.15 Å, 2 of 9 Si have sunk by 0.11 to 0.24 Å and 2 of 15 N have sunk by 0.13 to 0.37 Å. The rest have kept their heights within 0.1 Å.", "The film lies on a reconstruction that, when bare, is 0.28 J/m² above the other. The work to part assumes that the face has time to rebuild as it's bared, and would be 2.03 J/m² if it hadn't. A film that is laid cold may stay on the lower reconstruction, where it takes 0.90 J/m² to part.", "The face's reconstructions come from short searches, so the film or the bare face may prefer yet another.", "To fit the cell, the film's area is enlarged by over 5%. The metal's surface energy is that strained film's. The comparison with measurements used unstrained ones, so it doesn't test this one.", "The work to part, the contact angle and any cap on the work of adhesion are the strained film's too. A thick film or a drop would shed the strain, and its values would need a less strained cell.", "In every placing that PET-MAD tried, some atom left its layer, so this interface is not abrupt.", "Ga(010) is a costly face of α-Ga (1.32 J/m², against 0.75 for (100) by the same method), so it overstates how strongly gallium can hold."], "why_null": "work_to_part_by_PET_MAD_J_per_m2 and given_back_as_sides_relax_J_per_m2 weren't calculated for the slabs that give the work to part. Values of work_of_adhesion_J_per_m2 and contact_angle_degrees that aren't known to be sound are left out."}, "run_times": ["search of a film's placings with PET-MAD (240 atoms): 568 s on 16 vCPUs (Intel Xeon).", "r²SCAN+rVV10 relaxation of a slab, 6 runs (72 to 240 atoms): 226 to 2,950 s each on 16 vCPUs (AMD EPYC, Intel Xeon).", "r²SCAN+rVV10 single point of a bare slab, 2 runs (168 atoms): 48 to 64 s each on 16 vCPUs (AMD EPYC, Intel Xeon).", "r²SCAN+rVV10 single point of a bare film in the DFT code, 2 runs (72 atoms): 44 to 81 s each on 16 vCPUs (AMD EPYC, Intel Xeon).", "r²SCAN+rVV10 single point of a joined cell, 2 runs (240 atoms): 121 to 146 s each on 32 vCPUs (Intel Xeon).", "r²SCAN+rVV10 single point of a crystal (28 atoms): 23 s on 16 vCPUs (Intel Xeon).", "HSE06 single point of a crystal (28 atoms): 81 s on 16 vCPUs (Intel Xeon).", "search of a film's placings with PET-MAD (240 atoms): 446 s on 16 vCPUs (AMD EPYC).", "r²SCAN+rVV10 relaxation of a joined cell, 2 runs (240 atoms): 244 to 1,594 s each on 32 vCPUs (AMD EPYC).", "r²SCAN+rVV10 relaxation of a bare slab, 2 runs (168 atoms): 135 to 599 s each on 16 vCPUs (AMD EPYC).", "r²SCAN+rVV10 relaxation of a bare film in the DFT code, 2 runs (72 atoms): 372 to 723 s each on 16 vCPUs (AMD EPYC).", "r²SCAN+rVV10 relaxation of a metal's crystal and slab, 4 runs (16 atoms): 23 to 83 s each on 16 vCPUs (AMD EPYC, Intel Xeon)."]}